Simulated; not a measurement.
{"formula": "Zn2TeSe", "space_group": "Cm", "property": "surface energy and band edges", "of": {"face": "(0 1 0)", "termination": "Zn2TeSe, with Zn2TeSe at 2.08 Å beneath it as cut"}, "method": {"name": "r²SCAN+rVV10 on a slab, with HSE06 for the band edges that are marked so", "program": "dft", "known_error": "In our tests on ten faces, ionisation energies were on average 0.4 eV off in HSE06 and 0.8 in r²SCAN, and up to 1.1 and 1.7 too low (MgO), and seven faces' affinities 0.3 and 0.4 eV off on average, and up to 0.9 and 1.2; the surface energy is untested."}, "notes": ["The slab is bare and stoichiometric. A learned potential (PET-OMat) chose its cut and starting positions, from which r²SCAN+rVV10 relaxed it, with its middle held. A reconstruction may have been missed.", "The remaining notes are on the crystal's structure and ground state.", "The gap in r²SCAN+rVV10 is typically 20 to 30% too narrow, by our tests.", "With spin–orbit coupling a gap in r²SCAN+rVV10 is usually too narrow, so it needn't be nearer the real one than the gap without."], "values": {"surface_energy_J_per_m2": 0.46, "ionisation_energy_eV": 5.5, "electron_affinity_eV": 3.91, "ionisation_energy_hse06_eV": 5.77, "electron_affinity_hse06_eV": 3.66, "gap_at_face_eV": 1.59, "tensile_surface_stress_averaged_over_directions_N_per_m": 0.3, "outer_atoms_move_out_from_slab_middle_A": {"Se": 0.05, "Zn": {"least": -0.59, "greatest": -0.44}, "Te": 0.3}}, "structure": {"cell": {"a": 13.736, "b": 4.154, "c": 7.17, "beta": 100.22}, "sites": [["Zn", "2a", 0, 0, 0], ["Zn", "2a", 0.2363, 0, 0.7482], ["Zn", "2a", 0.4827, 0, 0.4668], ["Zn", "2a", 0.7463, 0, 0.2215], ["Te", "2a", 0.4301, 0, 0.8009], ["Te", "2a", 0.6761, 0, 0.54], ["Se", "2a", 0.1819, 0, 0.0543], ["Se", "2a", 0.9276, 0, 0.2906]], "relaxed_in": "r²SCAN+rVV10", "starting_structure": "a calculated one from the Alexandria database", "slab": {"atoms": 64, "thickness_A": 16.6, "surface_cell": {"a": 7.17, "b": 13.74, "gamma": 79.8}}}, "ground_state": {"method": "r²SCAN+rVV10", "program": "dft", "energy_above_hull_meV_per_atom": 18, "magnetic_order": "none"}, "notes_on_the_results": {"notes": ["The cut breaks 4.1 Zn–Se (2.48 Å) and 4.1 Zn–Te (2.60 to 2.61 Å) bonds per nm², for the two new faces together.", "The values leave out spin–orbit coupling, which takes the crystal's gap from 1.59 to 1.42 eV, and can move both band edges."]}, "run_times": {"this_property": ["The learned potential PET-OMat, first guess at the structure, which DFT may not use (8 atoms): 9 s on 4 vCPUs (Intel Xeon).", "The learned potential PET-OMat, screening and relaxations of candidate slabs, 4 runs (at most 128 atoms): from 37 s (1 face) to 2.4 min (15 faces) on 16 vCPUs, summing to 5.2 min.", "r²SCAN+rVV10 relaxation in a fixed cell, 8 runs (cell with vacuum): from 29 s (40 atoms, 4 k-points, 4 steps) to 1.7 min (64 atoms, 6 k-points, 5 steps) on 16 vCPUs (AMD EPYC), summing to 7.9 min.", "r²SCAN+rVV10 single point, 20 runs: from 12 s (40 atoms, 2 k-points, cell with vacuum) to 2.9 min (32 atoms, 84 k-points, cell with vacuum) on 16 vCPUs (AMD EPYC), summing to 18 min.", "r²SCAN+rVV10 single point, 5 runs: from 14 s (8 atoms, 72 k-points) to 39 s (40 atoms, 2 k-points, cell with vacuum) on 4 vCPUs (AMD EPYC), summing to 1.9 min.", "r²SCAN+rVV10 single point with band energies, 4 runs (64 atoms, cell with vacuum): from 2.1 min (6 k-points, bands at 17 k-points) to 4.0 min (14 k-points, bands at 15 k-points) on 16 vCPUs (AMD EPYC), summing to 10 min.", "r²SCAN+rVV10 single point with band energies, 2 runs (8 atoms, bands at 1 k-point): 9 s (36 k-points) and 11 s (64 k-points) on 4 vCPUs (AMD EPYC).", "HSE06 single point with band energies (8 atoms, 64 k-points, bands at 1 k-point): 33 s on 16 vCPUs (AMD EPYC).", "HSE06 single point, 4 runs (40 atoms, cell with vacuum): from 5.5 min (2 k-points) to 39 min (4 k-points) on 16 vCPUs (AMD EPYC), summing to 70 min.", "Together these used 30 vCPU-hours.", "These runs were for 6 cuts of its faces together."]}}